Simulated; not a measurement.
{"formula": "WNi5Pt6", "space_group": "Immm", "property": "magnetic ground state among collinear orders", "method": {"name": "r²SCAN", "program": "dft", "known_error": "On metals of V to Ni other than oxides and halides in our tests, it told rightly whether a magnet has a net moment or is an antiferromagnet in 82 of 96, made strong magnets' net moments 14% too large on average, and gave moments to 13 of 22 that have no magnetic order. Its competing phases and elements may have used any of our builds. Put on one zero, their energies agreed within 0.13 meV per atom in nine of ten, but about one magnetic run in fifty ended in another state."}, "notes": ["The moments are spins alone, and a site's is that within a sphere whose radius is about 0.4 of its atom's shortest bond.", "A label such as Ni1 counts that element's sites, in the structure's order.", "The values with spin–orbit coupling rest on a further run, with no atom moved and the spins started along c. All the others leave it out.", "Moments that are too large can reverse the polarisation's sign, as they do in iron.", "In our tests r²SCAN made most magnetic metals' net moments too large, a few by over half. A weak moment can be several times too large, and even a large one may not be real."], "caution": "Some of these results are doubtful; see the notes after them.", "structure": {"cell": {"a": 3.829, "b": 7.291, "c": 11.562}, "sites": [["W", "2a", 0, 0, 0], ["Ni", "2d", 0.5, 0, 0.5], ["Ni", "4i", 0, 0, 0.3319], ["Ni", "4j", 0.5, 0, 0.1584], ["Pt", "4h", 0, 0.2442, 0.5], ["Pt", "8l", 0, 0.2521, 0.1681]], "relaxed_in": "r²SCAN", "starting_structure": "a calculated one from the Alexandria database"}, "values": {"magnetic_order": "ferrimagnetic", "kind_of_order_is_decided_in_this_method": true, "net_moment_μB_per_formula_unit": 1.98, "magnetisation_T": 0.14, "site_moments_μB": {"W": -0.07, "Ni1": -0.95, "Ni2": 0.92, "Ni3": 0.37, "Pt1": 0.1, "Pt2": 0.1}, "spin_polarisation_at_fermi_level_percent": -26, "with_spin_orbit": {"sizes_of_spin_moments_μB": {"Ni": {"from": 0.36, "to": 0.91}}, "net_spin_moment_μB_per_formula_unit": 1.97}, "without_it_on_the_same_k_points": {"sizes_of_spin_moments_μB": {"Ni": {"from": 0.4, "to": 0.95}}, "net_spin_moment_μB_per_formula_unit": 2.06}, "list_of_orders": [{"order": "the ground state's order (spins opposed in all of the Ni1–Ni2 pairs at 2.69 Å, none of the Ni2–Ni3 pairs at 3.67 Å and none of the Ni2–Ni2 pairs at 4.58 Å)", "energy_meV_per_magnetic_atom": -8.9}, {"order": "parallel spins", "energy_meV_per_magnetic_atom": 0}, {"order": "spins opposed in none of the Ni1–Ni2 pairs at 2.69 Å, half of the Ni2–Ni3 pairs at 3.67 Å and half of the Ni2–Ni2 pairs at 4.58 Å", "energy_meV_per_magnetic_atom": 13.3}]}, "ground_state": {"method": "r²SCAN", "program": "dft", "energy_above_hull_meV_per_atom": 0}, "notes_on_the_results": {"notes": ["By their coarse meshes of k-points, the list's energies can be several meV off.", "The polarisation is averaged over about 0.1 eV, and is negative since it favours the minority spin.", "Spins are opposed in all of the Ni1–Ni2 pairs at 2.73 Å and in none of the Ni1–Ni1 pairs at 3.83 Å.", "This is the lowest state found from 29 collinear starts. The list's distances and energies, per magnetic atom, are from rougher runs with fewer k-points, on the structure relaxed from parallel spins. With the two compared states relaxed and with the full k-points, this state lies 13.8 meV per magnetic atom below parallel spins. The list leaves out further states, from +19.2 up. The atoms that count as magnetic here are 3/5 of the Ni."]}}